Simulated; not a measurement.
{"material": "amorphous TiO₂", "defect": "interstitial B", "method": "These results are calculated by density functional theory, in the hybrid HSE06 unless a key names another functional. The film is modelled by 6 periodic cells, with no surface, which were chosen from 8 for a low energy and a wide gap. First the learned potential PET-MAD-S 1.6 quenched them from the melt at about 50 K/ps, with springs to keep hot anions from pairing. r²SCAN then aged each by keeping whichever of over 100 local disturbances lowered it, and r²SCAN+rVV10 relaxed it to zero stress. Plain r²SCAN then relaxed its atoms once more. Each site is a random hollow of a cell. The film only relaxes about the defect, and isn't melted or annealed with it, so an impurity that was there during growth may be bonded otherwise. The search can move the defect by a bond or more, and to another place at each charge. Our plane-wave PAW DFT code relaxed each charge at fixed volume and spin, first in r²SCAN (500 eV) from distorted starts and from the neighbouring charges' structures, and then in HSE06 (450 eV) from the best of those, at Γ. Spin–orbit coupling and zero-point motion are left out. Charged cells have Kumagai and Oba's correction, and vertical levels that of Gake et al., both in our own code, with the film's dielectric constants from perturbation theory in r²SCAN, at Γ in one to three of its cells.", "known_error": "In our tests, mostly on vacancies, H and main-group guests in oxides and nitrides, a site's thermodynamic level in HSE06 moved by 0.05 eV in VASP at the same structures (root mean square), by 0.2 in a cell four times as large, and by 0.2 with 60% more starts, which moved a mean of six sites by 0.1. Most hardly moved, and a few by 1 eV or more. Those starts moved HSE06's vertical levels by 0.4 eV, and formation energies in both HSE06 and r²SCAN by 0.2, apart from two sites in Si₃N₄. Where we compared them, HSE06's gaps of such cells lay from about 1.5 eV under measured ones (SiO₂ and AlN) to about 1 over (Nb₂O₅), so whether a level near an edge is in a real film's gap isn't settled.", "check_against_measurements": "In HSE06, eleven vertical levels in amorphous oxides were 0.9 eV from measured absorption, photoemission and detrapping energies (root mean square), which misses our bar of 0.6, though an absorption also has the attraction that these leave out. The error in a change was 1.2 eV, against 2.1 for predicting none. HSE06's thermodynamic levels in two silicate glasses failed against redox potentials in melts: under 80% of pairs were in order, and changes were worse than predicting none. A melt compensates each charge and these cells don't, and the errors follow the defect's charge, by about 1 eV for each unit.", "definitions": "A level is the Fermi level at which two relaxed charges are equal in energy, whatever barrier lies between them. A vertical level keeps the atoms of its first charge, and has no attraction between electron and hole. Each method's edges are its own highest filled and lowest empty levels of the same cell with nothing added. They can be tail states, and they and the film's own traps can lie on the miscoordinated atoms that a fast quench leaves. U is the level at which a charge gains an electron less that at which it loses one. It is given only at sites where every carrier is on or beside the defect, and the spin on the B changes in both steps with no bond between anions made or broken, so its mean needn't be the difference of the mean levels. A carrier counts as spread if under about half of it lies in a sphere of 15 atoms' volume. So small a cell can't hold a shallow, hydrogen-like state. A state with no unpaired electron is spin-restricted. Each method has its own state of each charge, which is the lowest that it found, except that one with a spread carrier has to be 0.7 eV lower to count, and one with a carrier trapped elsewhere 0.5 eV. Charges that weren't tried can be lower, as the film itself can trap further carriers. A bond is any contact within 0.45 Å of the covalent radii's sum that no third atom bridges at over 80°. Formation energies have the Fermi level at the method's own valence edge, and exchange atoms with α-rhombohedral B. They leave out what the glass itself gained, where undoing the defect shows a gain. If the B held all the change, its formal valence would be the charge. An atom's spin or share is that in its Voronoi cell.", "charges_tried": ["+3", "+2", "+1"], "site": "5 of 6", "place_angstrom": [1.59, 5.03, 0.26], "the_host_cells_atoms_by_number_of_bonds_in_r2scan": {"O": {"2": 16, "3": 49, "4": 7}, "Ti": {"5": 12, "6": 21, "7": 3}}, "structure_before_relaxing_made_from_the_r2scan_host": {"lattice_angstrom": [[10.598, 0.088, -0.123], [0.089, 10.547, -0.091], [-0.128, -0.089, 11.126]], "positions_angstrom": {"O1": [3.13, 9.48, 5.54], "O2": [3.75, 8.34, 9.42], "O3": [0.63, 1.91, 8.08], "O4": [7.34, 2.26, 3.4], "O5": [7.53, 2.37, 9.15], "O6": [6.27, 10.16, 5.37], "O7": [8.81, 9.53, 0.02], "O8": [8.12, 7.13, 4.63], "O9": [8.92, 0.26, 5.01], "O10": [9.63, 1.46, 10.42], "O11": [5.44, 4.07, 9.72], "O12": [1.95, 5.38, 2.14], "O13": [6.67, 7.08, 6.96], "O14": [5.39, 8.2, 3.67], "O15": [3.64, 4.04, 0.66], "O16": [0.79, 0.66, 3.8], "O17": [9.02, 5.43, 6.49], "O18": [6.1, 1.52, 6.97], "O19": [10.34, 7.64, 5.94], "O20": [7.91, 5.31, 10.35], "O21": [2.17, 3.1, 3.22], "O22": [5.11, 6.12, 11.08], "O23": [2.23, 6.89, 5.01], "O24": [5.13, 3.42, 3.04], "O25": [3.52, 4.98, 4.67], "O26": [7.21, 5.79, 2.03], "O27": [8.35, 9.03, 6.47], "O28": [0.64, 10.0, 6.58], "O29": [6.01, 10.56, 2.42], "O30": [3.5, 0.93, 7.66], "O31": [9.66, 4.08, 8.82], "O32": [0.9, 4.98, 6.38], "O33": [2.56, 6.31, 10.87], "O34": [4.18, 6.16, 2.51], "O35": [1.37, 2.35, 0.89], "O36": [4.38, 1.67, 1.07], "O37": [5.25, 1.43, 9.38], "O38": [9.12, 7.21, 8.45], "O39": [0.69, 5.95, 9.11], "O40": [3.6, 5.98, 8.48], "O41": [7.16, 1.04, 0.64], "O42": [3.0, 0.09, 2.86], "O43": [9.89, 7.13, 0.0], "O44": [0.43, 8.78, 4.14], "O45": [6.05, 5.76, 4.3], "O46": [0.76, 10.27, 1.14], "O47": [2.78, 3.23, 9.5], "O48": [1.81, 7.35, 7.38], "O49": [5.58, 9.85, 10.35], "O50": [8.08, 4.43, 4.51], "O51": [7.53, 10.13, 8.44], "O52": [6.28, 7.63, 9.26], "O53": [3.29, 3.84, 7.0], "O54": [4.33, 6.8, 6.23], "O55": [10.52, 4.6, 0.42], "O56": [8.95, 1.49, 7.19], "O57": [2.75, 0.55, 10.2], "O58": [6.61, 8.27, 1.22], "O59": [4.0, 8.55, 0.94], "O60": [9.91, 2.73, 2.27], "O61": [2.97, 8.24, 3.13], "O62": [1.12, 8.0, 1.58], "O63": [0.93, 8.61, 9.83], "O64": [8.27, 8.79, 3.0], "O65": [1.73, 1.91, 5.9], "O66": [6.5, 4.29, 7.0], "O67": [9.08, 0.44, 2.24], "O68": [4.9, 9.3, 7.54], "O69": [9.97, 2.68, 5.0], "O70": [6.81, 3.5, 1.24], "O71": [4.1, 1.34, 4.84], "O72": [-0.13, 4.94, 3.57], "Ti73": [7.53, 0.26, 6.55], "Ti74": [-0.62, 4.42, 5.19], "Ti75": [2.81, 5.58, 6.51], "Ti76": [0.62, 4.04, 2.14], "Ti77": [2.39, 1.54, 4.17], "Ti78": [2.83, 2.16, 11.14], "Ti79": [10.36, 1.41, 0.96], "Ti80": [6.63, 4.93, 0.08], "Ti81": [4.56, 0.14, 6.1], "Ti82": [7.0, 7.32, 3.13], "Ti83": [5.91, 1.85, 1.92], "Ti84": [4.88, 7.5, 7.9], "Ti85": [9.0, 1.65, 3.63], "Ti86": [9.2, 8.66, 4.8], "Ti87": [9.77, 5.48, 10.18], "Ti88": [9.52, 2.36, 8.8], "Ti89": [4.16, 10.36, 9.14], "Ti90": [2.43, 2.4, 7.66], "Ti91": [1.58, 8.54, 5.8], "Ti92": [3.72, 4.79, 10.17], "Ti93": [6.8, 0.66, 9.95], "Ti94": [6.84, 4.29, 3.14], "Ti95": [7.78, 9.87, 1.47], "Ti96": [1.46, 9.57, 2.8], "Ti97": [2.67, 6.98, 1.54], "Ti98": [10.57, 8.75, 0.02], "Ti99": [10.46, 6.39, 7.28], "Ti100": [7.19, 5.58, 5.88], "Ti101": [4.5, 9.42, 2.48], "Ti102": [0.01, 1.09, 6.36], "Ti103": [2.07, 7.3, 9.3], "Ti104": [7.72, 8.19, 8.07], "Ti105": [3.97, 6.92, 4.31], "Ti106": [6.11, 2.94, 8.19], "Ti107": [3.55, 4.41, 2.94], "Ti108": [5.35, 7.99, 10.91], "B109": [1.59, 5.03, 0.26]}}, "gap_in_hse06_ev": 4.22, "gap_in_r2scan_ev": 2.98, "levels": [{"charges": "+3/+2", "above_valence_edge_in_hse06_ev": 3.43, "below_conduction_edge_in_hse06_ev": 0.78, "above_valence_edge_in_r2scan_ev": 2.78, "notes_on_hse06": ["Here a carrier lies mainly on the film's atoms beyond the defect's first neighbours at charge +2, in a trap that the film has anyway or that the defect made."]}, {"charges": "+2/+1", "above_valence_edge_in_hse06_ev": 3.8, "below_conduction_edge_in_hse06_ev": 0.42, "notes_on_hse06": ["Here a carrier lies mainly on the film's atoms beyond the defect's first neighbours at charge +2 and +1, in a trap that the film has anyway or that the defect made."]}], "states_in_hse06": [{"charge": "+3", "unpaired_electrons": 0, "lowest_of_the_charges_tried_at_fermi_levels": "below 3.43 eV", "formation_energy_in_r2scan_ev": -8.79, "correction_included_in_hse06_ev": 0.47, "bonds_of_the_added_B": "O at 1.32, O at 1.37, O at 1.38 Å", "other_minima": [{"uncorrected_energy_over_this_in_hse06_ev": 0.05, "unpaired_electrons": 0}], "unpaired_electrons_tried_in_either_method": [0], "starts": {"HSE06": 2, "r²SCAN": 12}, "largest_force_ev_per_angstrom": 0.017, "relaxed_positions_of_atoms_that_moved_over_0.15_angstrom": {"O1": [3.32, 9.17, 5.53], "O2": [3.81, 8.11, 9.41], "O3": [0.54, 1.72, 7.98], "O5": [7.45, 2.28, 9.03], "O6": [6.32, 10.0, 5.36], "O11": [5.5, 4.03, 9.48], "O12": [2.35, 5.14, 1.8], "O14": [5.37, 8.36, 3.58], "O15": [3.38, 4.13, -0.07], "O16": [0.85, 0.67, 3.98], "O18": [6.05, 1.34, 6.88], "O22": [5.25, 6.11, 11.29], "O24": [5.09, 3.62, 3.04], "O25": [3.44, 4.53, 5.24], "O26": [7.38, 5.91, 2.13], "O29": [5.93, 10.71, 2.34], "O30": [3.32, 0.42, 7.69], "O33": [2.52, 6.33, 11.07], "O34": [3.85, 6.34, 3.13], "O36": [4.38, 1.98, 0.97], "O37": [5.15, 1.28, 9.3], "O40": [3.37, 5.71, 8.33], "O42": [2.95, 0.28, 2.72], "O47": [2.39, 2.73, 9.37], "O48": [1.71, 7.43, 7.47], "O50": [8.24, 4.53, 4.4], "O53": [4.0, 3.14, 7.6], "O55": [10.67, 4.64, 0.5], "O57": [2.8, 0.27, 10.42], "O61": [2.9, 8.55, 3.18], "O63": [1.0, 8.52, 9.97], "O66": [6.61, 4.18, 6.8], "O67": [9.0, 0.57, 2.25], "O68": [5.11, 9.2, 7.6], "O71": [4.07, 1.17, 4.9], "O72": [0.2, 4.94, 3.61], "Ti75": [2.68, 5.68, 6.37], "Ti78": [2.71, 1.95, 11.11], "Ti80": [6.56, 4.86, -0.13], "Ti81": [4.72, 0.01, 6.12], "Ti83": [5.92, 1.99, 1.81], "Ti85": [8.89, 1.75, 3.63], "Ti89": [4.18, 10.18, 9.25], "Ti90": [2.43, 1.94, 7.64], "Ti91": [1.4, 8.51, 5.88], "Ti92": [3.71, 4.13, 9.14], "Ti94": [6.9, 4.45, 3.12], "Ti96": [1.38, 9.71, 2.84], "Ti97": [2.75, 7.21, 1.81], "Ti101": [4.47, 9.61, 2.42], "Ti105": [3.96, 7.63, 4.66], "Ti106": [6.03, 2.89, 7.88], "Ti107": [3.61, 4.5, 3.45], "B109": [2.77, 5.17, 0.48]}}, {"charge": "+2", "unpaired_electrons": 1, "carriers": "some trapped elsewhere in the film", "lowest_of_the_charges_tried_at_fermi_levels": "above 3.43 eV and below 3.80 eV", "formation_energy_in_r2scan_ev": -6.01, "correction_included_in_hse06_ev": 0.35, "bonds_of_the_added_B": "O at 1.33, O at 1.37, O at 1.38 Å", "atoms_with_most_spin": [{"atom": "Ti101", "spin": 0.88, "from_the_added_atom_angstrom": 5.5, "bonds": "O at 1.91, O at 1.95, O at 2.09, O at 2.11, O at 2.19, O at 2.26 Å"}], "other_minima": [{"uncorrected_energy_over_this_in_hse06_ev": 0.12, "unpaired_electrons": 1}], "unpaired_electrons_tried_in_either_method": [1], "starts": {"HSE06": 3, "r²SCAN": 25}, "largest_force_ev_per_angstrom": 0.045, "relaxed_positions_of_atoms_that_moved_over_0.15_angstrom": {"O1": [3.29, 9.12, 5.61], "O2": [3.76, 8.17, 9.41], "O3": [0.56, 1.81, 7.91], "O4": [7.26, 2.4, 3.35], "O5": [7.46, 2.27, 8.95], "O6": [6.31, 9.94, 5.41], "O11": [5.52, 4.03, 9.52], "O12": [2.31, 5.17, 1.81], "O15": [3.38, 4.16, -0.03], "O16": [0.77, 0.66, 4.07], "O18": [6.02, 1.36, 6.79], "O22": [5.19, 6.15, 11.25], "O24": [5.05, 3.62, 3.03], "O25": [3.42, 4.52, 5.22], "O29": [6.09, 10.73, 2.34], "O30": [3.35, 0.48, 7.66], "O33": [2.49, 6.36, 11.08], "O34": [3.84, 6.36, 3.12], "O36": [4.37, 1.91, 1.01], "O37": [5.16, 1.3, 9.26], "O40": [3.41, 5.76, 8.37], "O41": [7.14, 1.14, 0.5], "O42": [2.65, 0.35, 2.55], "O46": [0.56, 10.3, 1.17], "O47": [2.43, 2.75, 9.4], "O48": [1.7, 7.4, 7.47], "O50": [8.24, 4.53, 4.38], "O53": [4.0, 3.21, 7.6], "O57": [2.78, 0.3, 10.37], "O59": [4.03, 8.51, 1.08], "O61": [2.86, 8.62, 3.24], "O65": [1.9, 1.96, 5.87], "O66": [6.61, 4.18, 6.81], "O67": [8.97, 0.59, 2.25], "O68": [5.07, 9.2, 7.59], "O71": [4.08, 0.79, 4.53], "O72": [0.18, 4.96, 3.6], "Ti75": [2.69, 5.69, 6.37], "Ti78": [2.71, 1.94, 11.12], "Ti79": [10.22, 1.44, 0.91], "Ti80": [6.55, 4.93, -0.06], "Ti81": [4.7, -0.03, 6.09], "Ti83": [5.97, 1.97, 1.78], "Ti85": [8.89, 1.75, 3.64], "Ti89": [4.18, 10.2, 9.21], "Ti90": [2.46, 2.0, 7.64], "Ti91": [1.39, 8.48, 5.87], "Ti92": [3.74, 4.17, 9.19], "Ti96": [1.29, 9.68, 2.8], "Ti97": [2.83, 7.32, 1.81], "Ti101": [4.41, 9.92, 2.71], "Ti102": [0.03, 1.12, 6.21], "Ti105": [3.97, 7.64, 4.65], "Ti106": [6.02, 2.89, 7.87], "Ti107": [3.57, 4.51, 3.43], "B109": [2.74, 5.2, 0.5]}}, {"charge": "+1", "unpaired_electrons": 2, "carriers": "some trapped elsewhere in the film", "lowest_of_the_charges_tried_at_fermi_levels": "above 3.80 eV", "correction_included_in_hse06_ev": 0.3, "bonds_of_the_added_B": "O at 1.33, O at 1.37, O at 1.38 Å", "atoms_with_most_spin": [{"atom": "Ti101", "spin": 0.87, "from_the_added_atom_angstrom": 5.5, "bonds": "O at 1.91, O at 1.95, O at 2.09, O at 2.12, O at 2.20, O at 2.21 Å"}, {"atom": "Ti73", "spin": 0.78, "from_the_added_atom_angstrom": 8.6, "bonds": "O at 1.94, O at 1.98, O at 1.99, O at 2.04, O at 2.09, O at 2.17 Å"}], "other_minima": [{"uncorrected_energy_over_this_in_hse06_ev": 0.29, "unpaired_electrons": 0}, {"uncorrected_energy_over_this_in_hse06_ev": 0.36, "unpaired_electrons": 2}], "unpaired_electrons_tried_in_either_method": [0, 2], "starts": {"HSE06": 3, "r²SCAN": 33}, "largest_force_ev_per_angstrom": 0.023, "relaxed_positions_of_atoms_that_moved_over_0.15_angstrom": {"O1": [3.26, 9.12, 5.61], "O2": [3.76, 8.17, 9.42], "O3": [0.57, 1.83, 7.92], "O4": [7.26, 2.4, 3.35], "O5": [7.45, 2.27, 8.93], "O6": [6.19, 9.85, 5.41], "O11": [5.51, 4.02, 9.52], "O12": [2.31, 5.18, 1.81], "O15": [3.37, 4.18, -0.03], "O16": [0.76, 0.67, 4.03], "O18": [5.91, 1.4, 6.72], "O22": [5.2, 6.15, 11.26], "O24": [5.05, 3.63, 3.03], "O25": [3.42, 4.52, 5.22], "O29": [6.09, 10.73, 2.34], "O30": [3.29, 0.46, 7.69], "O33": [2.49, 6.37, 11.08], "O34": [3.83, 6.37, 3.13], "O36": [4.39, 1.93, 1.0], "O37": [5.16, 1.28, 9.23], "O40": [3.41, 5.76, 8.37], "O41": [7.15, 1.14, 0.5], "O42": [2.65, 0.35, 2.52], "O46": [0.56, 10.3, 1.16], "O47": [2.45, 2.74, 9.41], "O48": [1.7, 7.4, 7.47], "O50": [8.25, 4.53, 4.39], "O53": [3.98, 3.22, 7.6], "O57": [2.78, 0.3, 10.41], "O59": [4.04, 8.5, 1.08], "O61": [2.86, 8.63, 3.24], "O65": [1.91, 1.94, 5.86], "O66": [6.59, 4.18, 6.8], "O67": [8.97, 0.6, 2.24], "O68": [5.05, 9.22, 7.62], "O70": [6.75, 3.64, 1.2], "O71": [4.06, 0.79, 4.49], "O72": [0.18, 4.98, 3.59], "Ti75": [2.69, 5.69, 6.37], "Ti78": [2.71, 1.94, 11.13], "Ti79": [10.22, 1.44, 0.91], "Ti80": [6.54, 4.92, -0.08], "Ti81": [4.67, -0.01, 6.08], "Ti83": [5.99, 1.97, 1.77], "Ti89": [4.17, 10.2, 9.22], "Ti90": [2.44, 2.0, 7.64], "Ti91": [1.38, 8.5, 5.87], "Ti92": [3.74, 4.17, 9.19], "Ti96": [1.29, 9.69, 2.79], "Ti97": [2.83, 7.33, 1.81], "Ti101": [4.4, 9.93, 2.72], "Ti105": [3.97, 7.66, 4.65], "Ti106": [5.99, 2.87, 7.84], "Ti107": [3.57, 4.52, 3.44], "B109": [2.74, 5.22, 0.5]}}]}